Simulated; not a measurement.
{"formula": "Mn2H2I7", "space_group": "P1", "property": "plasma frequency and Fermi velocity", "method": {"name": "r²SCAN+U+rVV10 (U = 1.7 eV on Mn)", "program": "The DFT code and BoltzTraP2 26.3.1", "known_error": "In our tests on 28 metals, its plasma frequencies missed the measured ones by 13% in the median and were mostly too high, most of all in the magnets Fe and FeSn, at 1.7 and 2.6 times the measured."}, "notes": ["BoltzTraP2 interpolated the bands from 882 irreducible k-points. The sums over the Fermi surface are at 300 K, without spin–orbit coupling. The plasma frequency is Drude's, unscreened. All electrons are taken to have one mean free path λ, which isn't calculated. Correlations that make electrons heavier are left out.", "These figures depend on the U, and this method can leave a real Mott insulator metallic.", "These are the figures of the magnetic order that is given, and can change much with that order.", "The remaining notes are on the crystal's structure and ground state.", "r²SCAN+U+rVV10 can choose the wrong magnetic order, or give one to a crystal that really has none."], "caution": "Some of these results are doubtful; see the notes after them.", "structure": {"cell": {"a": 7.056, "b": 7.069, "c": 7.491, "alpha": 94.55, "beta": 78.55, "gamma": 77.8}, "sites": [["Mn", "1a", 0, 0, 0], ["Mn", "1a", 0.4134, 0.255, 0.1028], ["H", "1a", 0.2723, 0.59, 0.5187], ["H", "1a", 0.862, 0.602, 0.7182], ["I", "1a", 0.071, 0.1893, 0.3234], ["I", "1a", 0.2139, 0.6253, 1.0243], ["I", "1a", 0.3282, 0.0663, 0.7777], ["I", "1a", 0.5056, 0.4641, 0.4449], ["I", "1a", 0.6554, 0.9082, 0.1688], ["I", "1a", 0.7663, 0.3278, 0.8997], ["I", "1a", 0.9235, 0.7785, 0.6058]], "relaxed_in": "r²SCAN+U+rVV10 (U = 1.7 eV on Mn)", "starting_structure": "a calculated one from the Alexandria database"}, "values": {"plasma_frequency_eV": 0.5, "rms_fermi_velocity_1e5_m_per_s": 1.44, "resistivity_times_mean_free_path_1e-16_ohm_m2": 309, "lowest_plasma_frequency_eV": 0.18, "highest_plasma_frequency_eV": 0.62, "resistivity_times_mean_free_path_along_best_axis_1e-16_ohm_m2": 201, "resistivity_times_mean_free_path_along_worst_axis_1e-16_ohm_m2": null, "spin_polarisation_of_current_percent": 100}, "ground_state": {"method": "r²SCAN+U+rVV10", "program": "dft", "energy_above_hull_meV_per_atom": 77, "magnetic_order": "ferromagnetic", "kind_of_order_is_decided_in_this_method": false}, "notes_on_the_results": {"notes": ["The plasma frequency is 0.62 eV at 25° from [01−1], 0.57 at 20° from the normal to the bc plane and 0.18 at 13° from [011], with a root mean square of 0.50.", "The resistivity times λ is 201 × 10⁻¹⁶ Ω m² at 15° from [01−1], 243 at 6° from the normal to the bc plane and 1600 at 12° from [011], with a harmonic mean of 309. A product of over 999 isn't given as a value, since it is only rough, and the k-mesh's noise can make it far too low.", "The mean plasma frequency is 0.50 eV for the majority spin and 0.01 eV for the minority spin, which add in squares. In these sums the two spins have 0.15 and 0.00 states per eV and atom. With one relaxation time, the current's spin polarisation is 100%, in favour of the majority spin.", "A plasma frequency under 0.2 eV may be mostly the k-mesh's noise.", "In this method it has few carriers, whose number rests on a slight overlap of the bands, so these figures are only rough.", "The remaining notes are on the crystal's structure and ground state.", "The crystal's relaxation moved far from the starting structure.", "The magnetic order is undecided, since the lowest states are too close to rank with confidence.", "The crystal comes out as a metal with its U, which suits insulators: a U favours moments, and an order of charges or orbitals that would open a gap can be missed.", "Spin–orbit coupling takes the ground state's density of states at the Fermi level from 0.18 to 0.31 per eV per atom."]}, "run_times": {"this_property": ["r²SCAN+U+rVV10 single point with band energies, 6 runs (11 atoms, 336 k-points, spin-polarised): from 2.8 min (bands at 441 k-points) to 3.7 min (bands at 320 k-points) on 16 vCPUs (Intel Xeon), summing to 20 min.", "BoltzTraP2, band interpolation and Boltzmann transport, 3 runs (11 atoms, 8 bands): from 3 s (122 irreducible k-points) to 4 s (882 irreducible k-points) on 4 vCPUs (Intel Xeon), summing to 10 s.", "Together these used 5.2 vCPU-hours."]}}